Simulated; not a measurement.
{"formula": "RhIrCuGe", "space_group": "F-43m", "property": "plasma frequency and Fermi velocity", "method": {"name": "r²SCAN", "program": "The DFT code and BoltzTraP2 26.3.1", "known_error": "In our tests on 28 metals, its plasma frequencies missed the measured ones by 13% in the median and were mostly too high, most of all in the magnets Fe and FeSn, at 1.7 and 2.6 times the measured."}, "notes": ["BoltzTraP2 interpolated the bands from 145 irreducible k-points. The sums over the Fermi surface are at 300 K, without spin–orbit coupling. The plasma frequency is Drude's, unscreened. All electrons are taken to have one mean free path λ, which isn't calculated. Correlations that make electrons heavier are left out."], "values": {"plasma_frequency_eV": 5.76, "rms_fermi_velocity_1e5_m_per_s": 7.33, "resistivity_times_mean_free_path_1e-16_ohm_m2": 11.6}, "structure": {"cell": {"a": 5.953}, "sites": [["Rh", "4a", 0, 0, 0], ["Ir", "4b", 0.5, 0.5, 0.5], ["Cu", "4c", 0.25, 0.25, 0.25], ["Ge", "4d", 0.75, 0.75, 0.75]], "relaxed_in": "r²SCAN", "starting_structure": "a calculated one from the Alexandria database"}, "ground_state": {"method": "r²SCAN", "program": "dft", "energy_above_hull_meV_per_atom": 33, "magnetic_order": "none"}, "notes_on_the_results": {"notes": ["On their own k-mesh, these sums have 0.31 states per eV and atom at the Fermi level."]}, "run_times": {"this_property": ["r²SCAN single point with band energies, 3 runs (4 atoms, 1,024 k-points): from 7 s (bands at 56 k-points) to 16 s (bands at 320 k-points) on 4 vCPUs (AMD EPYC), summing to 32 s.", "BoltzTraP2, band interpolation and Boltzmann transport, 2 runs (4 atoms, 4 bands): 12 s (145 irreducible k-points) and 13 s (56 irreducible k-points) on 4 vCPUs (AMD EPYC).", "Together these used 3.8 vCPU-minutes."]}}